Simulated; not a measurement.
{"formula": "In2Te5", "space_group": "C2/m", "property": "one free layer's structure and bands, and the energy to peel it off the crystal", "method": {"name": "r²SCAN+rVV10, with HSE06 for the gap that is marked so", "program": "dft", "known_error": "In our tests its exfoliation energies lay within the wide scatter of measurements for three crystals and 35% under the one measurement for a fourth, the gaps of 11 monolayers were on average a fifth narrower than tunnelling spectra give on a substrate (which itself narrows them), and the ionisation energies of three dichalcogenides were within 0.15 eV of the usual values on a substrate, so that with the narrow gaps their affinities came out 0.4 to 0.6 eV too large, while wide-gap BN's ionisation energy was 1.5 eV too small. Those tests were all without HSE06."}, "notes": ["Here k is in the reciprocal vectors of the layer's cell.", "The layer's other figures leave out spin–orbit coupling.", "The shortest contact between the crystal's layers is Te–Te.", "The layer was relaxed with about 14 Å of vacuum between its images, keeping its symmetry, and wasn't tested for distortions or unstable vibrations. Its cell is converged to about 0.3% by its stress, with any steps made between relaxations in fixed cells.", "The space group and the ground state are the bulk crystal's, as are the sizes of the errors in the later notes, though their warnings about the method hold for the layer too.", "The remaining notes are on the crystal's structure and ground state.", "Without spin–orbit coupling, a narrow gap in r²SCAN+rVV10 of a compound of Sb, Te, Hg or Tl can be too wide as well as too narrow."], "caution": "Some of these results are doubtful; see the notes after them.", "structure": {"free_layer": {"layer_group_in_its_standard_setting": "c2/m11", "cell": {"a": 4.306, "b": 8.577, "gamma": 104.54}, "columns": ["element", "x", "y", "height_Å"], "atoms": [["In", 0.6897, 0.3795, -1.115], ["In", 0.3103, 0.6205, 1.115], ["Te", 0.5351, 0.0702, -2.064], ["Te", 0.2944, 0.5889, -1.748], ["Te", 0.0, 0.0, 0.0], ["Te", 0.7056, 0.4111, 1.748], ["Te", 0.4649, 0.9298, 2.064]], "relaxed_in": "r²SCAN+rVV10"}, "bulk_crystal": {"cell": {"a": 13.619, "b": 4.325, "c": 9.984, "beta": 124.38}, "sites": [["In", "4i", 0.3837, 0, 0.6017], ["Te", "2a", 0, 0, 0], ["Te", "4i", 0.1795, 0, 0.6185], ["Te", "4i", 0.3996, 0, 0.1051]], "relaxed_in": "r²SCAN+rVV10", "starting_structure": "a calculated one from the Alexandria database"}}, "values": {"exfoliation_energy_meV_per_Å2": 18.5, "exfoliation_energy_meV_per_atom": 95, "layer_band_gap_eV": 1.35, "layer_gap_is_direct": false, "layer_least_direct_gap_eV": 1.59, "layer_valence_top_at": "k = (0, 0.5)", "layer_conduction_bottom_at": "Γ", "layer_band_gap_hse06_eV": 1.79, "layer_band_gap_with_spin_orbit_eV": 1.29, "layer_ionisation_energy_eV": 5.22, "layer_electron_affinity_eV": 3.87, "layer_magnetic_order": "none", "layer_thickness_between_outermost_nuclei_Å": 4.13, "layer_strain_when_freed_percent": {"least": -0.4, "greatest": -0.2}, "layer_spacing_in_the_crystal_Å": 6.74, "shortest_contact_between_layers_Å": 4.0}, "ground_state": {"method": "r²SCAN+rVV10", "program": "dft", "energy_above_hull_meV_per_atom": 0, "magnetic_order": "none"}, "notes_on_the_results": {"notes": ["Where the edges lie is less sure than the gap, since other valleys may come close.", "In HSE06, by the DFT code, at the same positions and without spin–orbit coupling, the layer's gap is 1.79 eV, indirect by 0.23 eV. The crystal's gap in HSE06 is 1.10 eV.", "In the DFT code's r²SCAN+rVV10, the layer's gap is 1.29 eV with spin–orbit coupling and 1.35 eV without."]}, "run_times": {"this_property": ["r²SCAN+rVV10 single point, 6 runs (7 atoms): from 9 s (15 k-points, cell with vacuum) to 25 s (168 k-points) on 4 vCPUs (AMD EPYC), summing to 1.9 min.", "r²SCAN+rVV10 single point, 5 runs (7 atoms, 168 k-points): 7 to 12 s each on 16 vCPUs, summing to 48 s.", "r²SCAN+rVV10 relaxation in a fixed cell, 4 runs (7 atoms, 28 k-points, cell with vacuum): from 5 s (4 steps) to 10 s (5 steps) on 16 vCPUs (AMD EPYC), summing to 30 s.", "r²SCAN+rVV10 single point with band energies, 2 runs (7 atoms, 18 k-points, bands at 35 k-points, cell with vacuum): 13 to 15 s each on 16 vCPUs (Intel Xeon).", "r²SCAN+rVV10 single point with band energies, 2 runs (7 atoms, 18 k-points, bands at 15 k-points, cell with vacuum): 16 to 17 s each on 4 vCPUs (AMD EPYC).", "HSE06 single point with band energies (7 atoms, 24 k-points, bands at 4 k-points, cell with vacuum): 23 s on 32 vCPUs (AMD EPYC).", "HSE06 single point with band energies (7 atoms, 81 k-points, bands at 7 k-points): 28 s on 16 vCPUs (AMD EPYC).", "r²SCAN+rVV10+SOC single point with band energies (7 atoms, 15 k-points, bands at 12 k-points, cell with vacuum): 12 s on 16 vCPUs (AMD EPYC).", "Together these used 61 vCPU-minutes."]}}